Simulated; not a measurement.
{"formula": "CuCdGaS3", "space_group": "Cm", "property": "Pockels effect", "method": {"name": "r²SCAN perturbation theory for χ⁽²⁾, the Raman tensors, the Born charges and the vibrations at Γ, in a clamped cell at 0 K and at low optical frequency", "program": "The DFT code, with our own scripts for combining those by Veithen, Gonze and Ghosez's formula", "known_error": "The error of these figures isn't known, since our tests against measurement counted no such run."}, "notes": ["Copper's filled 3d levels lie too high in r²SCAN, which often makes the gap far too narrow, so the electrons' response may be several times too large.", "The remaining notes are on the crystal's structure and ground state.", "r²SCAN puts Cu's and Ag's filled d levels too high, so such a compound's gap is typically 0.6 to 1.1 eV too narrow, and can close."], "caution": "Some of these results are doubtful; see the notes after them.", "values": {"largest_r_pm_per_V": null, "largest_n3r_pm_per_V": null, "largest_n3r_over_the_permittivity_along_the_field_pm_per_V": null}, "structure": {"cell": {"a": 12.859, "b": 3.847, "c": 5.548, "beta": 115.39}, "sites": [["Cu", "2a", 0, 0, 0], ["Cd", "2a", 0.3315, 0, 0.3166], ["Ga", "2a", 0.6579, 0, 0.6318], ["S", "2a", 0.1497, 0, 0.87], ["S", "2a", 0.5075, 0, 0.2279], ["S", "2a", 0.8307, 0, 0.6121]], "relaxed_in": "r²SCAN", "starting_structure": "a calculated one, made by putting other elements into a structure from the Materials Project or the Crystallography Open Database and relaxing it with the learned potential PET-OMat"}, "ground_state": {"method": "r²SCAN", "program": "dft", "energy_above_hull_meV_per_atom": 28, "magnetic_order": "none"}, "notes_on_the_results": {"notes": ["This run failed a check, so its figures are only in these notes, as calculated, and aren't given as values. In r²SCAN the least direct gap is only 0.57 eV, under our limit of 0.7 eV, below which a response of third order depends strongly on the gap, and may not be converged.", "The electrons' response keeps r²SCAN's own gap, which is about 0.6 eV on its k-mesh, though a mesh can miss the band edges. The cell is clamped, as above its acoustic resonances, so the part that a piezoelectric strain adds is left out.", "r in pm/V, with its electrons' and its ions' parts in brackets, and x along a, y along b and z normal to both: r₁₁ = −4.29 (−3.59, −0.70), r₃₃ = +3.24 (+3.15, +0.09), r₃₁ = +2.09 (+0.85, +1.25), r₂₁ = +1.96 (+1.17, +0.79), r₄₂ = +1.94 (+2.78, −0.84), r₅₃ = +1.66 (+0.88, +0.78), and the other independent entries are smaller.", "The largest coefficient for any polarisation of the light and direction of the field is 4.44 pm/V, for light polarised along a and a field at θ = 75° from z and φ = 0° from x. The clamped permittivity along that field is 9.99.", "Of that coefficient, taken as positive, the electrons give +3.75 pm/V and the ions +0.69. The ions' largest parts come from the vibrations at 259 cm⁻¹ (+1.59 pm/V, with its kinetic energy 79% on S and 14% on Ga), 314 cm⁻¹ (−0.45 pm/V, with 94% on S) and 355 cm⁻¹ (−0.45 pm/V, with 83% on S and 17% on Ga).", "The electrons' refractive index n at low frequency is 2.654 for light polarised along b; 2.669 at θ = 85° from z and φ = 0° from x; 2.706 at θ = 5° from z and φ = 180° from x (x lies along a, and z is normal to a and b). A field E changes the refractive index n by −n³rE/2.", "The product n³r reaches 84.5 pm/V, for about the same light and field as r.", "The ratio of n³r to the clamped permittivity along the field reaches 8.45 pm/V, for about the same light and field as r."]}, "run_times": {"this_property": ["r²SCAN DFPT Raman tensors and χ⁽²⁾ with their ground state (6 atoms, 144 k-points, 968-point k-mesh for the density and further k-points of its own for the field's response): 5.7 min on 16 vCPUs (AMD EPYC).", "r²SCAN DFPT Γ-point phonons, permittivity and Born charges with their ground state (6 atoms, 320 k-points, further k-points of its own for the field's response): 63 s on 16 vCPUs (AMD EPYC).", "Together these used 1.8 vCPU-hours."]}}